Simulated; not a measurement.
{"formula": "ZrAs", "space_group": "Fm-3m", "property": "surface energy and work function", "of": {"face": "(1 0 0)", "termination": "ZrAs, with ZrAs at 2.73 Å beneath it as cut"}, "method": {"name": "r²SCAN on a slab", "program": "dft", "known_error": "In our r²SCAN tests, work functions were 0.2 eV too low on average and up to 0.7 (37 faces of 16 crystals), and five elements' mean surface energies within 21% of measurement; compounds' are untested."}, "notes": ["The surface stress is rough: in our test on one face of a metal, it went from 0.8 to 1.9 N/m with the mesh and the thickness.", "The cut breaks 13.4 Zr–As (2.73 Å) bonds per nm², for the two new faces together.", "The slab is bare and stoichiometric. A learned potential (PET-OMat) chose its cut and starting positions, from which r²SCAN relaxed it. A reconstruction may have been missed, and no other thickness was tried.", "The remaining notes are on the crystal's structure and ground state.", "A real form can lie above another if it is made at high pressure or temperature. DFT can also misrank two forms, as r²SCAN puts rutile above anatase, and hcp Co above bcc."], "structure": {"cell": {"a": 5.459}, "sites": [["Zr", "4a", 0, 0, 0], ["As", "4b", 0.5, 0.5, 0.5]], "relaxed_in": "r²SCAN", "starting_structure": "a calculated one from the Materials Project", "slab": {"atoms": 12, "thickness_A": 16.4, "surface_cell": {"a": 3.86, "b": 3.86, "gamma": 90.0}}}, "values": {"surface_energy_J_per_m2": 0.66, "work_function_eV": 3.75, "tensile_surface_stress_averaged_over_directions_N_per_m": 2.3, "outer_atoms_move_out_from_slab_middle_A": {"Zr": -0.21, "As": 0.18}}, "ground_state": {"method": "r²SCAN", "program": "dft", "energy_above_hull_meV_per_atom": 65, "magnetic_order": "none"}, "notes_on_the_results": {"notes": ["The remaining notes are on the crystal's structure and ground state.", "The crystal lies 65 meV per atom above another structure of this formula, a measured one (COD 9008970) in space group P6_3/mmc."]}, "run_times": {"this_property": ["The learned potential PET-OMat, first guess at the structure, which DFT may not use (2 atoms): 7 s on 4 vCPUs (AMD EPYC).", "The learned potential PET-OMat, screening and relaxations of candidate slabs, 3 runs (at most 112 atoms): from 21 s (1 face) to 32 s (7 faces) on 16 vCPUs, summing to 81 s.", "r²SCAN relaxation in a fixed cell (12 atoms, 100 k-points, cell with vacuum, 5 steps): 48 s on 4 vCPUs (Intel Xeon Platinum 8259CL).", "r²SCAN single point, 2 runs: 15 s (2 atoms, 4,704 k-points) and 17 s (12 atoms, 196 k-points, cell with vacuum) on 4 vCPUs (AMD EPYC).", "r²SCAN relaxation in a fixed cell, 3 runs (cell with vacuum): from 20 s (16 atoms, 70 k-points, 4 steps) to 32 s (32 atoms, 35 k-points, 6 steps) on 16 vCPUs (AMD EPYC), summing to 84 s.", "r²SCAN single point, 3 runs (cell with vacuum): from 16 s (16 atoms, 140 k-points) to 37 s (32 atoms, 70 k-points) on 16 vCPUs (AMD EPYC), summing to 78 s.", "r²SCAN single point, 3 runs: from 44 s (2 atoms, 4,760 k-points) to 57 s (4 atoms, 2,380 k-points) on 4 vCPUs (AMD EPYC), summing to 2.6 min.", "Together these used 81 vCPU-minutes.", "These runs were for 4 cuts of its faces together."]}}